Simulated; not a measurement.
{"formula": "Pt2ZnAl", "space_group": "P4/mmm", "property": "Bader charges", "method": {"name": "r²SCAN, with Bader's analysis of the density", "program": "our DFT code", "known_error": "In our tests on over 100 crystals, our DFT code's and VASP's mean charges of an element differed by 0.01 e in the median, and by about 0.3 e at most, in perchlorates, where our DFT code's match a calculation with all the electrons."}, "notes": ["A Bader charge is not an oxidation state: in a salt it's usually smaller, and in an alloy it also counts how the atoms share the space.", "Our own script averages the atoms' charges, and gives any maximum of the density on a bond between two like atoms of a non-metal or metalloid to those atoms.", "Electrons between the atoms, as in an electride, count as an atom's unless the density has a maximum there.", "The values leave out spin–orbit coupling."], "structure": {"cell": {"a": 2.836, "c": 7.088}, "sites": [["Pt", "2g", 0, 0, 0.2621], ["Zn", "1c", 0.5, 0.5, 0], ["Al", "1d", 0.5, 0.5, 0.5]], "relaxed_in": "r²SCAN", "starting_structure": "a calculated one from the Alexandria database"}, "values": {"mean_charges_e": {"Pt": -1.42, "Zn": 0.61, "Al": 2.23}, "mean_basin_volumes_Å3": {"Pt": 20.8, "Zn": 10.9, "Al": 4.5}}, "ground_state": {"method": "r²SCAN", "program": "our DFT code", "energy_above_hull_meV_per_atom": 16, "magnetic_order": "none"}, "run_times": {"this_property": ["Our DFT code, r²SCAN single point with Bader charges (4 atoms, 3,888 k-points): 20 s on 4 vCPUs (AMD EPYC)."]}}